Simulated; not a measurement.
{"formula": "HfO2", "space_group": "P4_2/nmc", "property": "a dopant's or impurity's charge states, levels and formation energy", "of": {"defect": "interstitial Si"}, "series": ["Guests between the atoms in HfO2 (P4_2/nmc)", "Si between the atoms in different crystals"], "results": {"r²SCAN": {"method": {"name": "r²SCAN supercell at one k-point, searched from several starting structures in PBEsol, corrected for its size, and set against HSE06's band edges", "program": "VASP 6.6.1 for the supercells and the alignment of the band edges, and our DFT code for the host's permittivities, gap in HSE06 and competing phases, with our own scripts for the search, the relaxations and the size correction", "known_error": "As it's run here, against 10 measured levels of interstitials (all in Si or Ge), this method was 0.08 eV off on average, or 7% of the gap (18% at worst), where guessing mid-gap is 27% off. Any that it didn't find in the gap (2) count as at its edge. That passed our mark. The tests of the method as it's run here weren't blind: the calculation, and our rules for which values count, were refined after results on those cases had been seen, though nothing was fitted to them. Formation energies were checked only for 8 interstitial 3d metals in Si, and were 0.43 eV (16%) from measured ones on average, and mostly too low.", "formation_energies": "They are VASP's, and aren't shifted to our DFT code's, since no repeat in that code gave one. Only one of the host's elements is set by our DFT code's formation energy of the host. VASP's PAW files here are lighter, and on 247 binary compounds such files' formation energies differed from our DFT code's by 2% on average, but by up to 0.6 eV an ion in oxides."}, "values": {"stable_charges": null, "transition_levels": null, "formation_energy_with_fermi_level_at_valence_band_top_eV": null, "formation_energy_with_fermi_level_in_mid_gap_eV": null}}, "HSE06": {"method": {"name": "HSE06 supercell at one k-point, with the atoms relaxed from where r²SCAN left them after a search in PBEsol, and corrected for its size", "program": "Our DFT code, after the semilocal runs in VASP 6.6.1, with our own scripts for the search, the relaxations and the size correction", "known_error": "As it's run here, against 9 measured levels of interstitials (all in Si or Ge), this method was 0.13 eV off on average, or 12% of the gap (28% at worst), where guessing mid-gap is 26% off. Any that it didn't find in the gap (2) count as at its edge. That missed our pass mark, since it lacked over a fifth of the levels. It gave no value for 1 more. The tests of the method as it's run here weren't blind: the calculation, and our rules for which values count, were refined after results on those cases had been seen, though nothing was fitted to them."}, "values": {"stable_charges": null, "transition_levels": null}}, "DD-RSH-CAM": {"method": {"name": "DD-RSH-CAM supercell at one k-point, with the atoms relaxed from where r²SCAN left them after a search in PBEsol, and corrected for its size", "program": "Our DFT code, after the semilocal runs in VASP 6.6.1, with our own scripts for the search, the relaxations and the size correction", "known_error": "As it's run here, against 9 measured levels of interstitials (all in Si or Ge), this method was 0.23 eV off on average, or 20% of the gap (54% at worst), and mostly too high, where guessing mid-gap is 26% off. Any that it didn't find in the gap (2) count as at its edge. That missed our pass mark, since it lacked over a fifth of the levels. It gave no value for 1 more. The tests of the method as it's run here weren't blind: the calculation, and our rules for which values count, were refined after results on those cases had been seen, though nothing was fitted to them."}, "values": {"stable_charges": null, "transition_levels": null}}}, "agreement": "No functional gave this defect settled charges or levels, so there are none to compare.", "explaining_quantities": {"about": "These are for the first supercell, and the charges that came out stable, except those whose energy is only an estimate. Each functional relaxes from the last one's structure, and stops once it's predicted to gain under 8 meV more (16 in r²SCAN, after its first step), so distances may be a few hundredths of an Å off its own minimum, or still the last one's. One k-point can split bonds that should be equal, by as much as 6% for a soft centre in a narrow gap, and so a splitting of that size doesn't show a real distortion. A guest's move off its site may be false too. Orbitals are Kohn–Sham ones at the supercell's one k-point, which misses the band edges, and count from that functional's own valence-band top with no correction for the cell's charge, so they aren't transition levels. The nearest atoms needn't all be bonded.", "host_band_edges_on_r²SCAN's_structure_with_the_mean_potentials_aligned": {"r²SCAN": {"valence_band_top_eV": 0.0, "conduction_band_bottom_eV": 5.25}, "HSE06": {"valence_band_top_eV": -0.68, "conduction_band_bottom_eV": 5.68}}, "r²SCAN": {"moments_and_shares": "within VASP's atomic spheres", "by_charge": {"+4": {"is_settled": false, "nearest_atoms_Å": {"O": [1.73, 1.74, 1.78, 1.79, 1.84, 1.84]}, "largest_move_of_a_host_atom_Å": 0.75, "the_cell's_moment_μB": 0, "highest_filled_orbital": {"eV": 0.11, "percent_on_the_guest": 0}, "lowest_empty_orbital": {"eV": 5.11, "percent_on_the_guest": 0}}, "-2": {"is_settled": false, "nearest_atoms_Å": {"O": [1.8, 2.39], "Hf": [2.35, 2.53]}, "largest_move_of_a_host_atom_Å": 1.6, "the_cell's_moment_μB": 0, "highest_filled_orbital": {"eV": 2.52, "percent_on_the_guest": 23}, "lowest_empty_orbital": {"eV": 4.68, "percent_on_the_guest": 3}}}}, "HSE06": {"moments_and_shares": "Hirshfeld's and Voronoi's, in our DFT code", "by_charge": {"+4": {"is_settled": false, "nearest_atoms_Å": {"O": [1.73, 1.73, 1.78, 1.79, 1.82, 1.83]}, "largest_move_of_a_host_atom_Å": 0.73, "the_cell's_moment_μB": 0, "highest_filled_orbital": {"eV": 0.05, "percent_on_the_guest": 0}, "lowest_empty_orbital": {"eV": 6.24, "percent_on_the_guest": 0}}, "-2": {"is_settled": false, "nearest_atoms_Å": {"O": [1.8, 2.36], "Hf": [2.35, 2.5]}, "largest_move_of_a_host_atom_Å": 1.58, "the_cell's_moment_μB": 0, "highest_filled_orbital": {"eV": 2.88, "percent_on_the_guest": 38}, "lowest_empty_orbital": {"eV": 5.71, "percent_on_the_guest": 12}}}}, "DD-RSH-CAM": {"moments_and_shares": "Hirshfeld's and Voronoi's, in our DFT code", "by_charge": {"+4": {"is_settled": false, "nearest_atoms_Å": {"O": [1.71, 1.72, 1.77, 1.78, 1.81, 1.82]}, "largest_move_of_a_host_atom_Å": 0.72, "the_cell's_moment_μB": 0, "highest_filled_orbital": {"eV": 0.05, "percent_on_the_guest": 0}, "lowest_empty_orbital": {"eV": 7.23, "percent_on_the_guest": 0}}, "-2": {"is_settled": false, "nearest_atoms_Å": {"O": [1.78, 2.38], "Hf": [2.35, 2.51]}, "largest_move_of_a_host_atom_Å": 1.56, "the_cell's_moment_μB": 0, "highest_filled_orbital": {"eV": 3.22, "percent_on_the_guest": 39}, "lowest_empty_orbital": {"eV": 6.69, "percent_on_the_guest": 12}}}}}, "structure": {"host": {"relaxed_in": "r²SCAN", "relaxed_by": "our DFT code", "origin_choice": 2, "cell": {"a": 3.576, "c": 5.202}, "sites": [["Hf", "2a", 0.75, 0.25, 0.75], ["O", "4d", 0.25, 0.25, 0.0538]], "starting_structure": "a calculated one from the Materials Project"}, "defect_in_r²SCAN": {"supercell_vectors_Å": [[3.576, 7.153, -5.202], [3.576, 7.153, 5.202], [7.153, -3.576, -5.202]], "the_16_nearest_atoms_from_the_guest_by_charge_Å": {"+4, not settled": [["O", -1.73, -0.01, -0.15], ["O", 1.73, 0.03, -0.18], ["O", 0.01, -1.28, 1.25], ["O", 0.01, 1.28, 1.26], ["O", 0.04, -1.39, -1.2], ["O", -0.06, 1.41, -1.19], ["Hf", 0.01, 0.01, -2.69], ["Hf", -1.97, 1.86, 0.76], ["Hf", 2.01, -1.82, 0.78], ["Hf", -1.99, -1.85, 0.82], ["Hf", 2.0, 1.87, 0.81], ["O", 1.92, 0.0, 2.32], ["O", -1.89, -0.07, 2.35], ["Hf", 0.01, 0.0, 3.24], ["O", -1.92, -0.13, -3.05], ["O", 1.96, 0.08, -3.08]], "-2, not settled": [["O", 0.4, 1.0, -1.45], ["Hf", 0.87, 2.13, 0.49], ["O", 0.58, -0.66, 2.23], ["Hf", 0.71, -2.32, 0.72], ["Hf", -1.24, -0.22, -2.32], ["O", -1.23, 2.3, 1.13], ["O", -1.63, -2.0, -1.26], ["Hf", 2.21, -0.14, -1.89], ["O", -1.97, 1.63, -1.55], ["O", -1.34, -2.26, 1.5], ["O", 0.66, -0.63, -3.08], ["O", 2.21, -2.18, -0.92], ["Hf", -2.89, 1.45, 0.33], ["O", 2.59, 1.78, -0.94], ["O", -3.32, -0.33, -0.52], ["O", -2.75, -0.16, 1.97]]}}}, "notes": {"on all the methods": ["Charges from +4 to −4 were calculated, in a supercell of 60 atoms whose images lie 9.5 Å apart. There, at one mean-value k-point, away from Γ, VASP relaxed 29 defect structures with PBEsol, and then, with r²SCAN, the best at each charge that the defect held. A relaxation stops, often at its first step in the second functional, once it is predicted to gain under 4 meV more in the first or 8 meV in the second (16 after its first step), and that gain is counted. One that runs out of steps may have up to 50 meV left. The size correction (after Kumagai and Oba) uses a static permittivity of 17 to 175 by axis.", "At a charge of +3, +2, +1, 0, −1, −2, −3 and −4 at least one starting structure didn't settle, or moved atoms too far out for this cell, and is left out.", "Only its likeliest places were calculated, so a lower one may have been missed.", "A guest that takes a host atom's site, and leaves that atom between the others, can count as this defect too, but the search often misses such forms. The values aren't compared with those of the two as separate defects, which may cost less.", "Only the nearest neighbours are listed, so longer bonds may be left out.", "Every value leaves out spin–orbit coupling, which in r²SCAN hardly changes the host's gap.", "The host was relaxed with its symmetry kept. On a coarser k-mesh that both codes took, VASP's gap with the supercell's PAW files differs from our DFT code's in HSE06 by −0.059 eV (−0.9%), and in DD-RSH-CAM by −0.156 eV (−2.1%). The conduction-band bottom is set by our DFT code's gap, so depths below it from VASP's cells would change by as much against VASP's own.", "DD-RSH-CAM's share of exact exchange comes from the electronic permittivity in r²SCAN, and wasn't made self-consistent. Fitted to the screening in the random-phase approximation on r²SCAN's bands, its inverse range is 1.53 Å⁻¹.", "The search can miss a lower structure. In the quickest 59 settled defects of a random sample, twelve further random starting structures at each charge that they held lowered the least energy at some Fermi level by over 0.1 eV in 8, in r²SCAN's first supercell, and by up to 1.3 eV (26% of that gap). This record's search had no such random structures.", "To scale any error here, 0.1 eV is 1.6% of this crystal's gap in HSE06. The tests and other runs of ours that the methods' notes cite mostly used earlier builds of the programs."], "on r²SCAN": ["The band edges are HSE06's, by our DFT code, 6.4 eV apart, with the top placed by VASP. Aligned by the mean electrostatic potential, HSE06's valence-band top lies 0.68 eV below r²SCAN's, and its conduction-band bottom 0.43 eV above r²SCAN's, whose gap is 5.25 eV with the supercell's settings. Unless it is said below, a deep level stays put while those edges move, so its depth changes by that edge's shift.", "The defect's levels aren't settled, since at a charge of +2, +1, 0, −1, −2, −3 and −4 a rearrangement reached the far half of the cell. Started from the same rearrangement, the perfect supercell gains nothing that matters in PBEsol, so the rearrangement is the defect's own, and reaches too far for this cell.", "The study goes on without counting those runs of the defect, so none of the numbers below is settled. That leaves no calculated state at a charge of −1, −3 and −4, though one there may be stable. It may lie far lower, so any formation energy below may be far too high, and any charge beyond those that were calculated is a guess. As the Fermi level rises through the gap, the defect's charge goes from +4 to −2. (+4/−2) isn't settled: at a charge of −1, a state that holds its hole may be missing. Whatever that state's energy, the charges 0 and −2 cross 4.78 eV above the valence-band top and 1.59 eV below the conduction-band bottom. The charge of +4 may not be stable at all, since the state at a charge of −1 may lie lower.", "At a charge of +4, it has 6 O at 1.73 to 1.84 Å, and one Hf atom has moved 0.7 Å away from it. At a charge of −2, it has 1 O at 1.80 Å, and one O atom has moved 1.6 Å away from it.", "Formation energy, not settled: 0.64 eV with the Fermi level in mid-gap (−12.09 eV at the valence-band top and 4.22 eV at the conduction-band bottom), under the conditions of growth that favour the defect most, with a chemical potential, counted from the element at 0 K, of 0.00 eV for Si, in equilibrium with elemental Si. Where the energy is below zero, the defect would form until it had moved the Fermi level.", "At a charge of +3 the defect can capture a hole from the valence-band top, which frees 5.05 eV. Its luminescence isn't settled, since its levels aren't, so these numbers are only for information. The atoms then move, by 5.7 amu^½ Å in mass-weighted distance, and give 1.71 eV to phonons, so the emission peaks at 3.34 eV. Of that relaxation, 0.40 eV is the correction for the cell's size, mostly for the ions' polarisation beyond it. The motion and its forces are only those within the cell. By the forces that set off that motion, the phonons' mean energy is 70 meV, and so the Huang–Rhys factor is 24. That makes the band 0.82 eV wide at half its height in the cold, and 0.87 eV at 300 K. The two states' parabolas cross 1.6 eV up, which is the classical barrier to capture without light. Any error in HSE06's gap passes into these energies. This capture is at the level (+4/+3), 5.05 eV above the valence-band top and 1.32 eV below the conduction-band bottom. That isn't among the levels above, since the state at a charge of +3 misses being stable by 0.21 eV where it comes nearest. In that state the electron traps itself. 49% of its orbital is on one Hf, with 11% on one Si and 13% in all on two O nearby. The Hf's 6 bonds to O, of 1.97 to 2.12 Å, lengthen by between 0.03 and 0.15 Å. The Hf moves 0.25 Å relative to those neighbours. Two other bonds of 1.84 Å, each between one O and one Si, lengthen by between 0.22 and 0.30 Å.", "These further numbers aren't settled. States at a charge of +2, +1, 0, −1, −2, −3 and −4 aren't counted, since a rearrangement reached the far half of the cell. If they are counted, then by r²SCAN's own states, at +4, +3, +2, +1, 0, −1, −2, −3 and −4, without the trapped one, the metastable (−1/−2) lies 2.25 eV below the conduction-band bottom, (+4/+2) lies 1.78 eV below the conduction-band bottom, (+2/−4) lies 1.53 eV below the conduction-band bottom, the uncounted state at a charge of +1 misses being stable by 0.51 eV, the uncounted state at a charge of 0 misses being stable by 0.23 eV, the uncounted state at a charge of −1 misses being stable by 0.80 eV, the uncounted state at a charge of −2 misses being stable by 0.08 eV and the uncounted state at a charge of −3 misses being stable by 0.84 eV.", "The chemical potentials rest on energies at 0 K in r²SCAN, by our DFT code, of the elements, the host and any competing phases, each relaxed within its symmetry and searched for lower magnetic states in small cells. Those phases were picked from lists of known and predicted crystals by earlier calculations and learned potentials' estimates, so one may have been missed. Unmeasured cells that seem to be only the host with a little of the guest weren't counted."], "on HSE06": ["The defect's levels aren't settled, since at a charge of +2, +1, 0, −1, −2, −3 and −4 a rearrangement reached the far half of the cell. Started from the same rearrangement, the perfect supercell gains nothing that matters in PBEsol, so the rearrangement is the defect's own, and reaches too far for this cell. The study goes on without counting those runs of the defect, so none of the numbers below is settled. That leaves no calculated state at a charge of −1, −3 and −4, though one there may be stable. It may lie far lower, so any formation energy below may be far too high, and any charge beyond those that were calculated is a guess.", "Our DFT code then relaxed the perfect cell and 14 of the defect's structures in HSE06, on the same lattice. The perfect cell's atoms moved by up to 0.02 Å, which gained 0.04 eV, and the defect's structures were given the same moves beforehand. The valence-band top and the gap of 6.33 eV are HSE06's by our DFT code for the crystal's own cell, whose atoms were relaxed likewise, but on a k-mesh and with its symmetry kept. That narrowed the gap by 0.03 eV.", "At each structure's end our DFT code searched for a lower electronic state, with the net spin free. The atoms were held in that search, so it can miss a state that is lower only once they have moved. For the states that count it found none more than 0.03 eV lower.", "As the Fermi level rises through the gap, the defect's charge goes from +4 to −2. (+4/−2) isn't settled: at a charge of −1, a state that holds its hole may be missing. Whatever that state's energy, the charges 0 and −2 cross 4.92 eV above the valence-band top and 1.41 eV below the conduction-band bottom. The charge of +4 may not be stable at all, since the state at a charge of −1 may lie lower.", "Counting from the valence-band top, the study from r²SCAN's energies, in HSE06's gap of 6.37 eV on r²SCAN's structure, has (+4/−2) unsettled at 4.84 eV.", "At a charge of +4, it has 6 O at 1.73 to 1.83 Å, and one Hf atom has moved 0.7 Å away from it. At a charge of −2, it has 1 O at 1.80 Å, and one O atom has moved 1.6 Å away from it.", "The defect's own relaxation in HSE06 gained 0.04 eV at +4, 0.05 eV at +3, 0.04 eV at +2, 0.04 eV at +1, 0.06 eV at 0 and 0.05 eV at −2.", "At a charge of +3 the defect can capture a hole from the valence-band top, which frees 5.37 eV. Its luminescence isn't settled, since its levels aren't, so these numbers are only for information. The atoms then move, by 4.4 amu^½ Å in mass-weighted distance, and give 0.81 eV to phonons, so the emission peaks at 4.56 eV. Of that relaxation, 0.17 eV is the correction for the cell's size, mostly for the ions' polarisation beyond it. The motion and its forces are only those within the cell. By the forces that set off that motion, the phonons' mean energy is 61 meV, and so the Huang–Rhys factor is 13. That makes the band 0.52 eV wide at half its height in the cold, and 0.58 eV at 300 K. The two states' parabolas cross 6.4 eV up, which is the classical barrier to capture without light. Any error in HSE06's gap passes into these energies. This capture is at the level (+4/+3), 5.37 eV above the valence-band top and 0.97 eV below the conduction-band bottom. That isn't among the levels above, since the state at a charge of +3 misses being stable by 0.39 eV where it comes nearest. In that state, with one unpaired electron and 55% of the atoms' spin on four Hf, it has 6 O at 1.71 to 1.84 Å, and one Hf atom has moved 0.7 Å away from it.", "These further numbers aren't settled. States at a charge of +2, +1, 0, −1, −2, −3 and −4 aren't counted, since a rearrangement reached the far half of the cell before the hybrid's own relaxation. If they are counted, then by HSE06's own states, at +4, +3, +2, +1, 0, −1, −2, −3 and −4, the metastable (−1/−2) lies 2.17 eV below the conduction-band bottom, (+4/+2) lies 1.57 eV below the conduction-band bottom, (+2/−2) lies 1.40 eV below the conduction-band bottom, (−2/−4) lies 1.37 eV below the conduction-band bottom, the uncounted state at a charge of +1 misses being stable by 0.53 eV, the uncounted state at a charge of 0 misses being stable by 0.26 eV, the uncounted state at a charge of −1 misses being stable by 0.77 eV and the uncounted state at a charge of −3 misses being stable by 0.90 eV."], "on DD-RSH-CAM": ["The defect's levels aren't settled, since at a charge of +2, +1, 0, −1, −2, −3 and −4 a rearrangement reached the far half of the cell. Started from the same rearrangement, the perfect supercell gains nothing that matters in PBEsol, so the rearrangement is the defect's own, and reaches too far for this cell. The study goes on without counting those runs of the defect, so none of the numbers below is settled. That leaves no calculated state at a charge of −1, −3 and −4, though one there may be stable. It may lie far lower, so any formation energy below may be far too high, and any charge beyond those that were calculated is a guess.", "Our DFT code then relaxed the perfect cell and 14 of the defect's structures in DD-RSH-CAM, on the same lattice. The perfect cell's atoms moved by up to 0.02 Å, which gained 0.02 eV, and the defect's structures were given the same moves beforehand. The valence-band top and the gap of 7.35 eV are DD-RSH-CAM's by our DFT code for the crystal's own cell, whose atoms were relaxed likewise, but on a k-mesh and with its symmetry kept. That narrowed the gap by 0.01 eV. DD-RSH-CAM's share of exact exchange falls from 100% at short range to 21% at long range, which is the inverse of the crystal's electronic permittivity, and is half way between at 0.3 Å. Where a band edge is made of d levels whose shell isn't full, DD-RSH-CAM's gap can be far too wide: by 1 to 3 eV in the monoxides from MnO to NiO (Liu et al., 2020, J. Phys.: Condens. Matter 32, 015502). In our tests it is 0.7 eV too wide in TiO₂, whose shell is empty, and in LiCoO₂, whose cobalt has no moment, it is 6.5 eV where HSE06 gives 4.2.", "At each structure's end our DFT code searched for a lower electronic state, with the net spin free. The atoms were held in that search, so it can miss a state that is lower only once they have moved. For the states that count it found none more than 0.03 eV lower.", "As the Fermi level rises through the gap, the defect's charge goes from +4 to −2. (+4/−2) isn't settled: at a charge of −1, a state that holds its hole may be missing. Whatever that state's energy, the charges 0 and −2 cross 5.57 eV above the valence-band top and 1.78 eV below the conduction-band bottom. The charge of +4 may not be stable at all, since the state at a charge of −1 may lie lower.", "Counting from the valence-band top, the study from r²SCAN's energies, in HSE06's gap of 6.4 eV, has (+4/−2) unsettled at 4.84 eV.", "At a charge of +4, it has 6 O at 1.71 to 1.82 Å, and one Hf atom has moved 0.7 Å away from it. At a charge of −2, it has 1 O at 1.78 Å, and one O atom has moved 1.6 Å away from it.", "The defect's own relaxation in DD-RSH-CAM gained 0.06 eV at +4, 0.08 eV at +3, 0.05 eV at +2, 0.06 eV at +1, 0.07 eV at 0 and 0.05 eV at −2.", "At a charge of +3 the defect can capture a hole from the valence-band top, which frees 6.04 eV. Its luminescence isn't settled, since its levels aren't, so these numbers are only for information. The atoms then move, by 4.4 amu^½ Å in mass-weighted distance, and give 0.86 eV to phonons, so the emission peaks at 5.18 eV. Of that relaxation, 0.16 eV is the correction for the cell's size, mostly for the ions' polarisation beyond it. The motion and its forces are only those within the cell. By the forces that set off that motion, the phonons' mean energy is 63 meV, and so the Huang–Rhys factor is 14. That makes the band 0.55 eV wide at half its height in the cold, and 0.60 eV at 300 K. The two states' parabolas cross 7.8 eV up, which is the classical barrier to capture without light. Any error in DD-RSH-CAM's gap passes into these energies. This capture is at the level (+4/+3), 6.04 eV above the valence-band top and 1.30 eV below the conduction-band bottom. That isn't among the levels above, since the state at a charge of +3 misses being stable by 0.38 eV where it comes nearest. In that state, with one unpaired electron and 54% of the atoms' spin on four Hf, it has 6 O at 1.70 to 1.83 Å, and one Hf atom has moved 0.7 Å away from it.", "These further numbers aren't settled. States at a charge of +2, +1, 0, −1, −2, −3 and −4 aren't counted, since a rearrangement reached the far half of the cell before the hybrid's own relaxation. If they are counted, then by DD-RSH-CAM's own states, at +4, +3, +2, +1, 0, −1, −2, −3 and −4, the metastable (−1/−2) lies 2.44 eV below the conduction-band bottom, (+4/+2) lies 1.86 eV below the conduction-band bottom, (+2/−4) lies 1.73 eV below the conduction-band bottom, the uncounted state at a charge of +1 misses being stable by 0.61 eV, the uncounted state at a charge of 0 misses being stable by 0.29 eV, the uncounted state at a charge of −1 misses being stable by 0.79 eV, the uncounted state at a charge of −2 misses being stable by 0.08 eV and the uncounted state at a charge of −3 misses being stable by 0.82 eV."]}, "run_times": ["HSE06 single point, with a search for lower states, in our DFT code, 2 runs (60 to 61 atoms): 209 to 285 s each on 8 vCPUs (AMD EPYC, Intel Xeon).", "HSE06 relaxation, with a search for lower states, in our DFT code, 15 runs (60 to 61 atoms): 189 to 1,301 s each on 8 vCPUs (AMD EPYC, Intel Xeon).", "HSE06 band edges of the host in our DFT code (6 atoms): 10 s on 16 vCPUs (AMD EPYC).", "HSE06 relaxation of the host's own cell in our DFT code (6 atoms): 26 s on 8 vCPUs (Intel Xeon).", "HSE06 band edges of the host in our DFT code (6 atoms): 33 s on 8 vCPUs (Intel Xeon).", "DD-RSH-CAM single point, with a search for lower states, in our DFT code, 2 runs (60 to 61 atoms): 293 to 470 s each on 8 vCPUs (AMD EPYC, Intel Xeon).", "DD-RSH-CAM relaxation, with a search for lower states, in our DFT code, 15 runs (60 to 61 atoms): 292 to 1,747 s each on 8 vCPUs (AMD EPYC, Intel Xeon).", "DD-RSH-CAM band edges of the host in our DFT code (6 atoms): 11 s on 16 vCPUs (AMD EPYC).", "DD-RSH-CAM relaxation of the host's own cell in our DFT code (6 atoms): 35 s on 8 vCPUs (AMD EPYC).", "DD-RSH-CAM band edges of the host in our DFT code (6 atoms): 24 s on 8 vCPUs (AMD EPYC)."]}